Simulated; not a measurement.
{"film": "amorphous AlN", "guest": "Ba", "method": "Plane-wave PAW DFT in our DFT code, at Γ, in fixed periodic cells with one added atom of the guest. Many starts were proposed by a learned potential, and r²SCAN found every structure here, with a cutoff of 330 eV, coarse grids and a held total spin. Energies are single points at those structures, with a free spin and the program's search for lower electronic states, in r²SCAN, r²SCAN+rVV10 and PBEsol at 570 eV, and in HSE06 and DD-PBE0 at 510 eV. (The cutoffs are smooth, and the program's warnings quote their upper ends, 10% higher.) Another method may prefer another site, spin or path than r²SCAN's. DD-PBE0 is PBE0 with 1/ε∞ of exact exchange, here 0.23. A full shell with a wide gap was tested for a magnetic state only in r²SCAN. There is no spin–orbit coupling, and no thermal or zero-point term. A cell's highest filled and lowest empty Kohn–Sham levels are given where they lie at the guest, shifted for its images, which can put them outside the gap.", "cells": "The film is modelled by 6 periodic cells, with no surface, which were chosen from 12 for a low energy and a wide gap. First the learned potential PET-MAD-S 1.6 quenched them from the melt at a median rate of about 100 K/ps, with springs to keep hot anions from pairing. r²SCAN, in an earlier build of our DFT code, then aged each by keeping whichever of over 100 local disturbances lowered it, and r²SCAN+rVV10 relaxed it to zero stress. This record uses 3 of them.", "check_against_measurements": "We found no measured energy of solution or charge level to check these against. Ten ions' bonds in silica, two silicate glasses and As₂Se₃ were a mean of 3.7% from those in X-ray absorption, and mostly too long, which missed our mark of 3%. The measured ions have compensating charges nearby, which these lack, and six are in a glass of another composition.", "known_errors": "Cells scatter by a median 0.14 eV, and in 10 trials another seed's first search moved the stablest energy by a mean of 0.15 eV (each about 6% of a typical one), and at worst by 0.65 eV. In cells four times as large, 9 energies at charge +1 moved by a mean of 0.02 eV (about 1%), 16 at +2 by 0.10 eV (2%), and 10 at higher charges by 0.25 eV (5%), and at worst by 0.53 eV. About a tenth of charged sites have a potential that is centred away from the guest, and can be further off. VASP's r²SCAN, at the same structures, differed from 21 energies of solution by a mean of 0.04 eV (1.5%). A search twice as hard found a site over 0.1 eV lower for 16 of 81 charges, and ended that much higher for 3. Real films have rarer and deeper sites, and other defects, than a few small cells do, and their density may differ.", "film_alone": {"atoms_in_a_cell": {"Al": 54, "N": 54}, "density_g_per_cm3": 3.11, "r²SCAN_permittivity_at_Γ_as_a_median_of_three_cells": {"static": 9.71, "optical": 4.26}, "gap_at_Γ_eV": {"r²SCAN": 2.81, "r²SCAN+rVV10": 2.77, "PBEsol": 2.27, "HSE06": 3.54, "DD-PBE0": 4.12}}, "definitions": "An energy of solution is that of moving one atom from its own crystal (bcc Ba, relaxed in each semilocal method on a dense mesh), or from the vacuum, to the lowest site found in a cell. Any electrons go to or from the middle of that method's gap. A real contact sets another Fermi level, and each eV higher adds the charge × 1 eV, so a negative energy needn't mean that the metal dissolves. A charge is the whole cell's, and needn't be the guest's oxidation state. Its images are corrected by Kumagai and Oba's scheme. Charges from 0 to +2 were tried. A learned potential relaxed over 100 starts in a cell, in its voids and its bonds, and at each charge r²SCAN relaxed the lowest few and some others. The guest replaces no atom, so a slow reaction with the film could end lower. A charge has values only if r²SCAN leaves no loose electron, hole or spin in the film in at least half of the cells, though the film's own bonds may take up or give a pair of electrons. A level under 0 or over the gap lies in a band. Two of the film's atoms count as bonded up to 0.33 Å over their covalent radii's sum, unless both are Si, Ge, B or P and they share two or more N, O or C neighbours. A bond is listed as broken or made only if their distance also changes by over 0.5 Å, and a metal's contacts with metals, Si or Ge aren't listed.", "stablest_charge_at_mid-gap": {"r²SCAN": "+2", "r²SCAN+rVV10": "+2", "PBEsol": "+2", "HSE06": "+2", "DD-PBE0": "+2"}, "its_mean_energy_of_solution_eV": {"from_its_crystal": {"r²SCAN": 0.98, "r²SCAN+rVV10": 0.63, "PBEsol": 0.44}, "from_the_free_atom": {"r²SCAN": -1.03, "r²SCAN+rVV10": -1.57, "PBEsol": -1.68, "HSE06": -1.23, "DD-PBE0": -1.22}}, "references'_moments_μB": {"an_atom_of_its_crystal": {"r²SCAN": 0.0, "r²SCAN+rVV10": 0.1, "PBEsol": 0.0}}, "mean_charge_levels_over_the_valence_edge_eV": {"r²SCAN": {"+2/0": 1.82}, "r²SCAN+rVV10": {"+2/0": 1.8}, "PBEsol": {"+2/0": 1.52}, "HSE06": {"+2/0": 2.41}, "DD-PBE0": {"+2/0": 2.69}}, "methods_agree_on": {"the_stablest_charge": true, "the_sign_from_its_crystal": true, "the_sign_from_the_free_atom": true}, "by_charge": {"0": {"mean_from_its_crystal_eV": {"r²SCAN": 1.8, "r²SCAN+rVV10": 1.45, "PBEsol": 1.22}, "mean_from_the_free_atom_eV": {"r²SCAN": -0.21, "r²SCAN+rVV10": -0.74, "PBEsol": -0.9, "HSE06": 0.04, "DD-PBE0": 0.04}, "r²SCAN_lowest_sites": {"cell 1": {"from_its_crystal_eV": 2.1, "film's_bonds_changed": {"broken": {"Al–N": 5}, "made": {"Al–N": 4}}, "neighbours_Å": "N 2.54, N 2.69, N 2.75, N 2.77, N 2.83, N 2.85, Al 2.86, N 2.94, Al 3.02, Al 3.04, N 3.09", "cell's_moment_μB": 0, "atoms_within_3.6_Å_of_the_guest_xyz": "N -1.66 1.01 1.64; N 2.11 1.31 -1.04; N -0.98 -2.16 -1.39; N 0.27 -2.27 1.56; N -1.64 1.13 -2.01; N 1.33 1.45 2.06; Al 1.57 2.35 0.39; N 2.08 -1.80 -1.04; Al -1.71 -0.72 -2.38; Al -1.19 -2.77 0.38; N -0.17 3.09 -0.03; Al -0.34 0.96 2.96; Al 3.09 -0.21 -0.66; Al 0.77 -2.01 -2.50; Al 1.67 -2.86 0.41; Al -1.83 2.69 1.01; Al -0.65 2.82 -1.85; N -2.53 -1.88 1.40; Al -3.12 -0.06 1.54"}, "cell 2": {"from_its_crystal_eV": 1.12, "film's_bonds_changed": {"broken": {"Al–N": 10}, "made": {"Al–N": 9}}, "neighbours_Å": "N 2.59, N 2.63, N 2.85, N 2.88, N 2.92, N 2.93, N 2.95, Al 3.05, Al 3.06, Al 3.15, N 3.25, N 3.35", "guest's_Bader_charge_e": 1.36, "cell's_moment_μB": 0, "atoms_within_3.6_Å_of_the_guest_xyz": "N 1.08 -2.11 1.03; N -0.41 0.86 -2.45; N -2.06 -1.92 0.46; N 1.76 -1.15 -1.97; N 0.10 2.02 2.11; N -2.46 1.05 1.21; N 2.91 0.13 0.48; Al 0.27 -0.84 -2.91; Al -0.68 -2.91 -0.60; Al 2.06 1.28 1.86; Al -1.34 2.69 0.97; Al 0.56 2.59 -1.73; Al -3.15 -0.36 0.10; N -0.95 3.00 -0.80; Al 2.90 0.19 -1.46; Al 0.93 -1.42 2.84; Al -1.34 0.96 2.87; N -1.06 -2.09 -2.35; N -0.85 -0.82 3.13; Al -2.13 1.81 -1.90; N 2.29 1.94 -1.68; Al 2.98 -1.68 0.86"}, "cell 3": {"from_its_crystal_eV": 2.18, "film's_bonds_changed": {"broken": {"Al–N": 6}, "made": {"Al–N": 5}}, "neighbours_Å": "N 2.42, N 2.48, N 2.87, N 2.94, N 2.96, Al 2.99, Al 3.14, N 3.15, Al 3.16, N 3.16, N 3.17, Al 3.19, N 3.37", "cell's_moment_μB": 0, "atoms_within_3.6_Å_of_the_guest_xyz": "N 0.10 -1.56 -1.84; N -1.18 2.16 -0.31; Al 0.51 -2.78 -0.51; N 1.53 1.92 1.49; Al -0.16 2.69 1.15; N -0.09 -0.45 2.91; N -0.71 -2.70 0.99; Al 1.53 0.35 2.54; Al 2.76 -1.51 0.09; N -2.68 0.05 1.64; Al -2.41 -1.80 0.96; N -0.15 1.22 -2.91; Al 0.75 -0.37 -3.05; N 2.27 -1.15 1.89; Al 0.57 -2.12 2.32; Al -0.09 2.65 -1.82; Al -1.64 -1.82 -2.15; Al -2.87 1.54 0.40; Al 2.65 2.02 -0.02; N 3.33 0.24 -0.45; Al -1.54 0.65 2.96; N -3.01 -1.76 -0.77"}}}, "+2": {"mean_from_its_crystal_eV": {"r²SCAN": 0.98, "r²SCAN+rVV10": 0.63, "PBEsol": 0.44}, "mean_from_the_free_atom_eV": {"r²SCAN": -1.03, "r²SCAN+rVV10": -1.57, "PBEsol": -1.68, "HSE06": -1.23, "DD-PBE0": -1.22}, "r²SCAN_lowest_sites": {"cell 1": {"charge_correction_in_that_eV": 0.62, "film's_bonds_changed": {"broken": {"Al–N": 5}, "made": {"Al–N": 7}}, "neighbours_Å": "N 2.44, N 2.50, N 2.92, Al 2.98, N 3.04, Al 3.06, N 3.11, Al 3.13, N 3.20", "guest's_Bader_charge_e": 1.39, "cell's_moment_μB": 0, "atoms_within_3.6_Å_of_the_guest_xyz": "N 1.93 -1.22 0.86; N -1.67 -0.60 1.76; N -1.65 2.19 -1.00; Al 0.04 2.88 -0.78; N -2.69 -0.83 -1.15; Al -2.45 -1.72 0.54; Al -2.17 0.73 -2.04; N -0.68 -0.03 -3.03; Al 0.68 -1.32 -2.76; N 0.75 2.99 0.86; Al 1.74 -0.83 2.58; N 1.18 2.37 -2.08; N -1.25 -3.19 0.37; Al 2.46 2.15 1.20; N 1.16 -2.84 -1.72; Al 2.27 -2.72 -0.17; Al 2.67 1.30 -1.96"}, "cell 2": {"from_its_crystal_eV": 0.2, "charge_correction_in_that_eV": 0.67, "film's_bonds_changed": {"broken": {"Al–N": 9}, "made": {"Al–N": 9}}, "neighbours_Å": "N 2.64, N 2.74, N 2.81, N 2.83, N 3.04, N 3.05, Al 3.05, N 3.18, N 3.19, N 3.23", "guest's_Bader_charge_e": 1.41, "cell's_moment_μB": 0, "highest_filled_level": {"over_the_film's_valence_edge_eV": -0.9, "share_on_the_guest": 0.01}, "atoms_within_3.6_Å_of_the_guest_xyz": "N 0.75 -2.45 0.66; N -0.47 1.92 1.91; N -0.76 0.62 -2.63; N 2.81 -0.28 0.12; N -2.81 0.85 0.79; N 1.47 -1.47 -2.23; Al 0.18 2.20 -2.10; Al -1.66 2.55 0.67; Al 0.61 -1.75 2.51; Al -1.74 0.74 2.52; Al -0.92 -2.93 -0.79; Al 2.63 -0.13 -1.77; N -2.33 -2.15 0.19; N -1.14 -1.05 2.79; N 1.97 1.72 -1.90; Al 2.67 0.72 1.68; Al -0.03 -1.13 -3.15; N -0.87 3.18 -0.99; Al -3.38 -0.65 -0.24; Al 2.74 -2.07 0.53; N 1.91 -0.37 2.97"}, "cell 3": {"from_its_crystal_eV": 1.64, "charge_correction_in_that_eV": 0.82, "film's_bonds_changed": {"broken": {"Al–N": 7}, "made": {"Al–N": 6}}, "neighbours_Å": "N 2.52, N 2.65, N 2.69, N 2.71, Al 3.01, N 3.10, N 3.21, N 3.28, N 3.32", "guest's_Bader_charge_e": 1.39, "cell's_moment_μB": 0, "highest_filled_level": {"over_the_film's_valence_edge_eV": -1.14, "share_on_the_guest": 0.01}, "atoms_within_3.6_Å_of_the_guest_xyz": "N -0.81 -0.46 -2.34; N -0.46 -1.81 1.88; N -0.37 1.98 1.78; N 2.27 -1.41 0.44; Al -0.60 1.33 -2.59; Al 1.65 1.73 1.83; Al 1.70 -1.33 2.13; N -1.01 2.63 -1.29; Al 0.17 -2.04 -2.36; N 2.75 1.63 0.31; N 0.27 -3.16 -0.83; Al -2.23 -2.24 0.90; N -3.05 0.59 1.18; Al 3.44 -0.16 -0.13; Al -0.70 3.34 0.49; Al -1.95 1.25 2.58; N 2.10 0.33 2.87; N 1.23 2.01 -2.69"}}}}, "charges_with_no_value": {"+1": "In r²SCAN much of the spin lies in the film, away from the guest, in most or all of the cells."}, "doubts": ["Some of these results are doubtful; see the notes after them."], "notes_on_the_results": {"doubts": ["At charge 0 in cell 2, the film ends 0.13 eV lower in r²SCAN once the guest is taken out again, and that gain isn't counted.", "At charge +2 in cell 2, the film ends 0.13 eV lower in r²SCAN once the guest is taken out again, and that gain isn't counted."]}, "run_times": ["the guest's starting places, by geometry alone, 3 runs: 7 to 8 s each on 4 vCPUs (AMD EPYC 9755).", "relaxations with a learned potential, and not DFT, 18 runs (109 atoms): 5 to 19 s each on one shared H100.", "relaxations at each charge, in r²SCAN at the searches' cutoff, in our DFT code, 3 runs (109 atoms): 31 to 48 s each on one H100.", "single points in r²SCAN, then r²SCAN+rVV10, then PBEsol, with the search for lower states, in our DFT code, 9 runs (108 to 109 atoms): 38 to 109 s each on 8 vCPUs (AMD EPYC, AMD EPYC 9755).", "single points in HSE06, then DD-PBE0, with the search for lower states, in our DFT code, 3 runs (108 atoms): 12 to 17 s each on one H200.", "single points in HSE06, then DD-PBE0, with the search for lower states, in our DFT code, 6 runs (109 atoms): 13 to 20 s each on one H100.", "relaxations of the film with the guest taken out, in r²SCAN at the searches' cutoff, in our DFT code, 3 runs (108 atoms): 173 to 246 s each on 4 vCPUs (AMD EPYC 9755).", "single points in r²SCAN, with the search for lower states, in our DFT code, 3 runs (108 atoms): 79 to 106 s each on 8 vCPUs (AMD EPYC 9755).", "the free atom in r²SCAN, in our DFT code (1 atoms): 441 s on 8 vCPUs (AMD EPYC).", "the free atom in r²SCAN+rVV10, in our DFT code (1 atoms): 303 s on 8 vCPUs (AMD EPYC).", "the free atom in PBEsol, in our DFT code (1 atoms): 15 s on 8 vCPUs (AMD EPYC).", "the free atom in HSE06, in our DFT code (1 atoms): 33 s on 8 vCPUs (AMD EPYC).", "the free atom in DD-PBE0, in our DFT code (1 atoms): 52 s on 8 vCPUs (AMD EPYC).", "the guest's own crystal, relaxed in r²SCAN, in our DFT code (1 atoms): 53 s on 8 vCPUs (AMD EPYC).", "the guest's own crystal, relaxed in r²SCAN+rVV10, in our DFT code (1 atoms): 241 s on 8 vCPUs (AMD EPYC).", "the guest's own crystal, relaxed in PBEsol, in our DFT code (1 atoms): 17 s on 8 vCPUs (AMD EPYC)."]}